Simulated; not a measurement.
{"formula": "CrSb2", "space_group": "Pnnm", "property": "relaxed structure and ground state", "method": {"name": "AM05", "program": "VASP 6.6.1", "in_general": "The crystal is relaxed with density functional theory in VASP, a plane-wave PAW code, using AM05, a GGA functional, with spin. DFT starts from a learned potential's guess (PET-MAD or PET-OMat) where that lies near the starting structure, and from the starting structure too where the guess goes far. A few collinear magnetic orders are tried wherever a moment survives, and the relaxation keeps the starting symmetry unless such an order lowers it. All this is at 0 K, for perfectly ordered crystals, without zero-point energy, spin–orbit coupling, a Hubbard U or long-range dispersion forces. VASP gives the energies, forces and stresses, and our own optimiser moves the atoms and the cell, with the stress corrected for the finite cutoff."}, "structure": {"cell": {"a": 5.966, "b": 6.789, "c": 3.229}, "sites": [["Cr", "2a", 0, 0, 0], ["Sb", "4g", 0.183, 0.3612, 0]], "relaxed_in": "AM05", "starting_structure": "a measured one from the Crystallography Open Database", "before_relaxation": {"space_group": "Pnnm", "cell": {"a": 6.027, "b": 6.874, "c": 3.272}, "sites": [["Cr", "2a", 0, 0, 0], ["Sb", "4g", 0.1764, 0.3638, 0]]}}, "values": {"volume_Å3_per_atom": 21.8, "density_g_per_cm3": 7.5, "formation_energy_eV_per_atom": 0.086, "band_gap_eV": 0.0, "magnetic_order": "antiferromagnetic", "net_spin_moment_μB_per_formula_unit": 0.0, "largest_atomic_spin_moment_μB": 2.41}, "measured": ["Measured at an unlisted temperature: a = 6.027 Å, b = 6.874 Å and c = 3.272 Å (Acta Chemica Scandinavica A 33, 469, 1979; COD 9012573). The relaxed volume is 3.5% smaller. In the measured cell, the relaxed fractional coordinates put every atom within 0.05 Å of its measured place."], "notes_on_the_results": {"notes": ["Relaxed CrSb₂: space group Pnnm, 6 atoms in the primitive cell, 21.80 Å³ per atom, 7.50 g/cm³", "Neighbours: Cr has 6 Sb (4 at 2.66 and 2 at 2.68 Å) and 2 Cr at 3.23 Å. Sb has 3 Cr (2 at 2.66 and 1 at 2.68 Å) and 3 Sb (1 at 2.88 and 2 at 3.23 Å).", "Formation energy: 0.086 eV per atom, from bcc Cr (space group Im-3m) and rhombohedral Sb (space group R-3m).", "Magnetism: antiferromagnetic, with no net moment. Spins are opposed in all of the Cr–Cr pairs at 3.23 Å. The spins form alternating (011) layers, 2.9 Å apart. The moments within atomic spheres, whose radii are about 0.4 of each atom's shortest bond and so grow with it, are Cr ±2.41, Sb ±0.04 μB.", "This is the lowest state found from 20 collinear starts. On the structure relaxed from parallel spins, rougher runs with fewer k-points give the states these energies in meV per Cr, by the share of Cr–Cr pairs that are opposed: this order (all at 3.14 Å, none at 6.02 Å and all at 6.75 Å), −95; all at 3.14 Å, none at 6.02 Å and half at 6.75 Å, −89; all at 3.14 Å, half at 6.02 Å and all at 6.75 Å, −86; all at 3.14 Å, half at 6.02 Å and half at 6.75 Å, −85; parallel, 0. With each relaxed and with the full k-points, this state lies 122 meV per Cr below parallel spins. The list leaves out further states, from −84 up.", "This order strains the crystal by up to 0.6% and shifts atoms by up to 0.01 Å, which is averaged out in the structure above.", "Band gap (AM05): none, or under 0.05 eV, as the valence and conduction bands touch or nearly do. The density of states at the Fermi level, averaged over about 0.1 eV, is 0.06 per eV per atom."]}, "run_times": {"this_calculation": ["VASP, AM05 single point, 30 runs: from 36 s (6 atoms, 200 k-points, light settings) to 22 min (12 atoms, 320 k-points, spin-polarised) on 16 vCPUs, summing to 1.8 h.", "VASP, AM05 single point, 7 runs (24 atoms, spin-polarised): from 7.8 min (48 k-points, light settings) to 90 min (160 k-points) on 32 vCPUs, summing to 3.3 h.", "The learned potential PET-OMat, finite-difference Hessian to precondition DFT's relaxation, 9 runs: from 8 s (12 atoms) to 13 s (24 atoms) on 4 vCPUs, summing to 87 s.", "VASP, AM05 relaxation, 7 runs (spin-polarised): from 3.1 min (6 atoms, 168 k-points, 3 steps) to 33 min (12 atoms, 72 k-points, 8 steps) on 16 vCPUs, summing to 97 min.", "VASP, AM05 relaxation, 2 runs (24 atoms, spin-polarised, 5 steps): 50 min (50 k-points) and 57 min (48 k-points) on 32 vCPUs.", "VASP, AM05 single point with band energies (12 atoms, 320 k-points, bands at 239 k-points, spin-polarised): 43 min on 16 vCPUs (Intel Xeon).", "Together these used 227 vCPU-hours."]}}